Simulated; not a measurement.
{"formula": "(O2)PtF6", "space_group": "R-3", "property": "magnetic moments under pressure", "method": {"name": "r²SCAN+rVV10, from cells of slightly less and more volume with the shape and atoms relaxed, at 0 K", "program": "dft", "known_error": "In our tests of r²SCAN on three strongly magnetic metals, the net moment's fall with pressure was within 12% of the measured one in two of them, but three times too small in YFe₂, and in 29 crystals whose d ln m/d ln V was 1 or more, another meta-GGA found no magnetic order in half, and typically differed by a factor of two in the rest."}, "notes": ["Its molecules, chains or layers are only weakly bound to one another, so the modulus, and any slope per GPa, is rough.", "The values leave out spin–orbit coupling.", "The remaining notes are on the crystal's structure and ground state.", "The magnetic orders were compared without spin–orbit coupling, which is strong on Pt, and can change which is lowest.", "r²SCAN+rVV10 can give a metal moments that are too large, or that the real one lacks, and can choose the wrong order."], "caution": "The crystal's structure or ground state is in some doubt; see the notes after the results.", "structure": {"cell": {"a": 14.583, "c": 7.833}, "sites": [["Pt", "3a", 0, 0, 0], ["Pt", "9e", 0.5, 0, 0], ["O", "6c", 0, 0, 0.4259], ["O", "18f", 0.0263, 0.4927, 0.4534], ["F", "18f", 0.0246, 0.2915, 0.292], ["F", "18f", 0.0333, 0.9159, 0.8606], ["F", "18f", 0.0728, 0.5773, 0.8019], ["F", "18f", 0.087, 0.8746, 0.4651]], "relaxed_in": "r²SCAN+rVV10", "starting_structure": "a calculated one from the Materials Project"}, "values": {"log_moment_slope_with_log_volume": 0.56, "hydrostatic_bulk_modulus_GPa": 16.8}, "ground_state": {"method": "r²SCAN+rVV10", "program": "dft", "energy_above_hull_meV_per_atom": 0, "magnetic_order": "ferrimagnetic", "kind_of_order_is_decided_in_this_method": false}, "notes_on_the_results": {"notes": ["With 2% less and more volume (steps of 0.02 in ln V), and the shape and atoms relaxed, in the same magnetic order, the pressure changes by +0.36 and −0.31 GPa, which is a bulk modulus of 16.8 GPa. Each 1% of volume changes a by 0.32% and c by 0.37%.", "The integral of the spin density's size, which is 0.33 μB per atom, changes by −1.15% when squeezed and by +1.10% when stretched, so d ln m/d ln V is 0.56.", "The remaining notes are on the crystal's structure and ground state.", "The crystal's relaxation moved far from the starting structure.", "The crystal's relaxation began in space group Ia-3 with 36 atoms in the primitive cell, and didn't keep that symmetry.", "The magnetic order is undecided, since the states that were compared may fill their orbitals differently.", "The crystal's O₂ or O₃ groups have unpaired electrons, which r²SCAN+rVV10 spreads into a band. The superoxides of K, Rb and Cs are really insulators (Kováčik et al., 2012, arXiv:1206.1423), and this crystal may well be one too."]}, "run_times": {"this_property": ["r²SCAN+rVV10 relaxation in a fixed cell, 5 runs (36 atoms, 224 k-points, spin-polarised): from 55 s (2 steps) to 7.4 min (6 steps) on 16 vCPUs, summing to 17 min."]}}